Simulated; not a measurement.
{"formula": "LaRhO3", "space_group": "Pnma", "property": "point defect", "of": {"defect": "interstitial Rh"}, "method": {"name": "r²SCAN supercell at one k-point, searched from several starting structures in PBEsol, corrected for its size, and set against HSE06's band edges", "program": "VASP 6.6.1, with our DFT code for the band edges and the permittivity, our DFT code for the search for higher spins, and pydefect 0.10.1 for the correction", "known_error": "This sort of defect wasn't checked systematically, but donors' levels deeper than 0.1 eV were 0.4 eV from measured ones on average, and anion vacancies' 0.6 eV; formation energies were 0.5 eV off for Schottky and Frenkel pairs, nearly all in halides, and a like calculation of neutral oxygen vacancies was 0.8 eV off."}, "notes": ["Charges from +3 to −1 were calculated, in a supercell of 80 atoms whose images lie 11.0 Å apart. There, at one mean-value k-point, away from Γ, VASP relaxed eleven defect structures with PBEsol, and then, with r²SCAN, the best at each charge that the defect held. A relaxation stops, often at its first step in the second functional, once it is predicted to gain under 4 meV more in the first or 8 meV in the second, and that gain is counted. One that runs out of steps may have up to 50 meV left. The size correction (after Kumagai and Oba) uses a static permittivity of 21 to 22 by axis.", "Where Rh has a partly filled d or f shell, its levels are less sure, since r²SCAN misplaces such a shell. This method has missed carriers that trap themselves on low-spin Co in its oxides, so it may miss one on Rh here, and a level near a band edge may in truth be deeper.", "O₂ is taken as no richer than at 1000 K and 1 bar, and all else is at 0 K."], "caution": "Some of these results are doubtful; see the notes after them.", "structure": {"cell": {"a": 5.751, "b": 7.904, "c": 5.516}, "sites": [["La", "4c", 0.0616, 0.25, 0.4843], ["Rh", "4a", 0, 0, 0], ["O", "4c", 0.4759, 0.25, 0.5966], ["O", "8d", 0.2004, 0.5493, 0.6951]], "relaxed_in": "r²SCAN", "starting_structure": "a measured one from the Crystallography Open Database"}, "values": {"host_band_gap_eV": 2.13, "stable_charges": [1, 0], "further_charges_may_be_stable": true, "transition_levels": [{"charges": "+1/0", "above_valence_band_eV": 1.23, "below_conduction_band_eV": 0.91}], "formation_energy_with_fermi_level_at_valence_band_top_eV": {"+1": 4.33, "0": 5.56}, "formation_energy_with_fermi_level_in_mid_gap_eV": 5.4, "growth_for_these_energies": {"favours_the_defect": "most", "chemical_potentials_from_elements_at_0_K_eV": {"Rh": 0.0}, "in_equilibrium_with": ["elemental Rh"]}, "opposite_growth": {"chemical_potentials_from_elements_at_0_K_eV": {"Rh": -1.09}, "in_equilibrium_with": ["O₂ gas at 1000 K and 1 bar", "solid La₂O₃ from the Materials Project"], "adds_to_formation_energy_eV": 1.09}, "unpaired_electrons": {"+1": 0, "0": 1}, "capture_of_a_carrier": {"charge_before": 0, "captures": "hole", "zero_phonon_line_eV": 1.23, "relaxation_energy_eV": null, "mean_phonon_energy_meV": null, "huang_rhys_factor": null, "classical_barrier_to_nonradiative_capture_eV": null, "emission_peak_if_radiative_eV": null, "emission_width_at_300_K_eV": null}}, "ground_state": {"method": "r²SCAN", "program": "our DFT code", "energy_above_hull_meV_per_atom": 0, "magnetic_order": "none"}, "notes_on_the_results": {"notes": ["Aligned by the mean electrostatic potential, HSE06's valence-band top lies 1.00 eV below r²SCAN's, and its conduction-band bottom 0.32 eV above r²SCAN's, whose gap is 0.81 eV with the supercell's settings. Unless it is said below, a deep level stays put while those edges move, so its depth changes by that edge's shift.", "At a charge of +1, it has 3 O at 1.90 to 2.04 Å, and one O atom has moved 0.8 Å away from it. At a charge of 0, with one unpaired electron and 54% of the atoms' spin on one Rh, it has 3 O at 1.94 to 2.19 Å and 1 Rh at 2.30 Å, and one O atom has moved 0.8 Å away from it. At a charge of −1, with two unpaired electrons and 52% of the atoms' spin on one Rh, it has 3 O at 1.95 to 2.31 Å and 1 Rh at 2.25 Å, and one O atom has moved 0.7 Å away from it.", "Where a closed shell's last filled and first empty orbitals lay close in energy and were at least partly localised, our DFT code relaxed it in r²SCAN both without spin and as a triplet. For the charge of +1, where they lay 0.63 eV apart, the triplet lies 0.16 eV higher than the closed shell. For the charge of −1, where they lay 0.20 eV apart, the triplet was then relaxed in VASP too, and there it lies 0.31 eV lower than the closed shell, and so takes its place. The same test on that triplet gave a quintet, which puts an electron into the conduction band, and so isn't counted as a state of the defect; its total energy is 0.41 eV higher than the triplet's. No state with opposed spins and no net moment was sought.", "At a charge of 0 the defect can capture a hole from the valence-band top, which frees 1.23 eV. The energy that the atoms then give to phonons is uncertain, since before they move the captured carrier may lie partly in a band, so it isn't given, and nor is what follows from it. Any error in HSE06's gap passes into these energies. Transitions within Rh's own d or f shells weren't calculated.", "The energy at a charge of −1 turns on whether one of its orbitals shifts with a band edge from r²SCAN to HSE06, so neither that nor its levels are settled. Whether a charge more negative than 0 is stable isn't known, since that turns on an energy that this method can't give.", "These numbers aren't settled, and are only for information. With the Fermi level at the valence-band top, the formation energy came out at 7.64 eV at a charge of −1. Counted from the valence-band top, the runs put the level (0/−1) at 2.08 eV.", "Each charge's spin was chosen at a k-point that splits degenerate levels, and in PBEsol unless another came close there or a triplet was run as above, so a higher one may be the true one. Only its likeliest places were calculated, so a lower one may have been missed. Only the nearest neighbours are listed, so longer bonds may be left out.", "The remaining notes are on the crystal's structure and ground state.", "Learned potentials relaxed some other structures of this formula and put them higher, and DFT didn't calculate them, so one may still be lower.", "In our tests on compounds of Rh, Ir, Pd, Pt or Au with oxygen or a halogen, so narrow a gap in r²SCAN was typically 45 to 65% narrower than HSE06's, which may itself be too wide."]}, "run_times": {"this_property": ["Our DFT code, r²SCAN single point (20 atoms, 36 k-points): 9 s on 4 vCPUs (AMD EPYC).", "Our DFT code, HSE06 single point with band energies (20 atoms, 64 k-points, bands at 1 k-point): 3.4 min on 16 vCPUs (AMD EPYC).", "Our DFT code, r²SCAN single point with band energies (20 atoms, 90 k-points, bands at 4 k-points): 16 s on 4 vCPUs (AMD EPYC).", "Our DFT code, r²SCAN DFPT Γ-point phonons, permittivity and Born charges with their ground state (20 atoms, 96 k-points, further k-points of its own for the field's response): 2.0 min on 16 vCPUs (AMD EPYC).", "pydefect, finite-size charge corrections, 16 runs: 2 to 3 s each on 4 vCPUs (AMD EPYC), summing to 38 s.", "Our DFT code, r²SCAN relaxation of a supercell's atoms, to compare its spins, 6 runs (81 atoms, 1 k-point): from 75 s (2 steps) to 12 min (spin-polarised, 10 steps) on 4 vCPUs (Intel Xeon), summing to 36 min.", "Its runs, timed or not, include those on the perfect crystal, and any on an element, but not those behind its hull of competing phases."]}}